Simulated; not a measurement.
{"subject": "Diffusion of Ru in place of Ti, with one Ti vacancy, along the Σ3 (111)[1-10] symmetric tilt boundary of TiN (rock salt)", "series": ["Vacancies, alone or with a guest, diffusing along the Σ3 (111)[1-10] symmetric tilt boundary of TiN (rock salt), in which the moving element changes", "Diffusion of Ru in place of Ti, with one Ti vacancy, along grain boundaries of TiN (rock salt), in which the boundary changes"], "method": "Plane-wave PAW r²SCAN, at a cutoff of 510 eV, with no spin–orbit coupling, zero-point energy, tunnelling or entropy. The periodic cell has 180 sites and one defect, 9.0 Å from its images. Its size is fixed, as are the atoms at its second boundary, 12.3 Å away. The perfect crystal's cell has 128 sites, and meshes that are about as dense. A learned potential proposed the defect's forms and the hops between them, some of several atoms at once, within about 4.5 Å of the boundary. An optimiser of ours then relaxed on r²SCAN's forces the forms that might be lowest, and the forms and saddles of the lowest routes, aiming at 0.03 eV/Å, on 6 k-points and with a Gaussian smearing of 0.25 eV. Those runs had no spin. It passed by those of the host's hops that the potential, corrected by the case's DFT results, put about 0.3 eV or more under their route's top. Hops in which atoms pass from site to site in a ring round the cell were left out. Each relaxed hop was traced from end to end, in steps that move no atom by more than about 1 Å, so a short one may have no points but its ends and its top. No frequencies were calculated. Each energy is a single point on 34 k-points, with a search for lower electronic states, extrapolated from a smearing of 0.15 eV. There the program solves a few k-points and interpolates to the rest, and the search's trials take a coarser mesh. The other methods are such single points on r²SCAN's deciding structures, on 34 k-points, scaled to their own volume of TiN: PBEsol (480 eV, lengths × 0.9931) and RPBE (480 eV, lengths × 1.01). Lengths, charges and moments are r²SCAN's. A route is a chain of hops that carries Ru on without end, at least partly along the named direction, and its migration barrier is its highest point over that defect's lowest form. A guest and its vacancy or extra atom travel together, within about half the cell's width, so routes on which they part are left out. Of the host's atoms only Ti was sent from site to site, so forms and routes with antisites weren't sought, though any that turned up count. They could raise or lower the barrier. Each migration barrier counts from the lowest state in its own cell, so where the boundary binds the mover it can have a higher one than the crystal and still carry more.", "known_errors": "In random cases without a gap, a second search, twice as hard and on another potential, changed the easiest direction's value by 0.03 eV on average (2% of the mean value), and by over 0.1 eV in 4 of 32, and the other direction's by 0.02 eV on average (1% of the mean value), and by over 0.1 eV in 3 of 32. In tests, mostly of metals' grain boundaries, a new search in a cell of about twice the area changed the easiest direction's value by 0.15 eV on average (8% of the mean value), and by over 0.1 eV in 7 of 12, and the other direction's by 0.13 eV on average (6% of the mean value), and by over 0.1 eV in 3 of 11. One ordered boundary or interface at 0 K isn't a real one, which is more disordered and has many routes.", "lab_check": "Too few measurements could be compared to pass or fail our migration barriers in conducting compounds. The mean error of r²SCAN was 1.56 eV for 3 loosely measured activation energies of guests in films of TiN (205% of their size, with all of ours too high). Such measurements disagree widely, and a film may have open gaps between its grains.", "clean_boundary": {"method": "r²SCAN", "crystal": "rock salt", "sigma": 3, "disorientation_deg": 60.0, "energy_J_m2": 0.437, "excess_volume_A": 0.09, "roomiest_hole_radius_A": 1.84, "roomiest_hole_radius_in_the_bulk_A": 1.83, "repeat_in_coincidence_cells": 1, "found_by": "A search of 1,149 trials on interatomic potentials, ranked by the learned PET-MAD, varied the grains' slide, the boundary's number of atoms and its repeat, at the crystal's composition. r²SCAN relaxed the lowest candidates, and this is the lowest of those that ended soundly, or the simplest that ties with it."}, "in_the_perfect_crystal": [{"defect": "Ru in place of Ti, with one Ti vacancy", "searched": {"PET-MAD": {"starts": 20, "forms": 5, "paths": 13}, "r²SCAN": {"forms": 4, "paths": 2}}, "forms": [{"form": "A", "Ru": {"neighbours_A": {"N": [2.12, 2.15, 2.15, 2.15, 2.15, 2.16]}, "next_atom_beyond_those_A": 2.96, "Voronoi_volume_A3": 9.9, "from_the_nearest_Ti_site_A": 0.02, "Bader_charge_e": 0.96}, "emptiest_Ti_site_before_it_was_emptied": {"neighbours_A": {"N": [2.12, 2.12, 2.12, 2.12, 2.12, 2.12]}, "next_atom_beyond_those_A": 2.99, "Voronoi_volume_A3": 9.5}, "nearest_atom_to_that_site_now_A": 2.13, "Ru_to_that_A": 4.25, "over_the_lowest_form_eV": {"r²SCAN": 0.0}}, {"form": "B", "Ru": {"neighbours_A": {"N": [2.12, 2.12, 2.14, 2.14, 2.2, 2.2]}, "next_atom_beyond_those_A": 2.89, "Voronoi_volume_A3": 9.9, "from_the_nearest_Ti_site_A": 0.09, "Bader_charge_e": 1.02}, "emptiest_Ti_site_before_it_was_emptied": {"neighbours_A": {"N": [2.12, 2.12, 2.12, 2.12, 2.12, 2.12]}, "next_atom_beyond_those_A": 2.99, "Voronoi_volume_A3": 9.5}, "nearest_atom_to_that_site_now_A": 2.17, "Ru_to_that_A": 2.9, "over_the_lowest_form_eV": {"r²SCAN": 0.28}}], "main_hops": [{"hop": 1, "between_forms": ["B", "B"], "atoms_that_move_A": [["Ru", 2.82]], "Ru_at_the_top": {"neighbours_A": {"N": [1.92, 1.92, 2.22, 2.22], "Ti": [2.4, 2.4]}, "next_atom_beyond_those_A": 2.85, "Voronoi_volume_A3": 11.3, "Bader_charge_e": 0.75, "moment_muB": 0.69}, "top_over_its_two_ends_eV": {"r²SCAN": [2.74, 2.74]}, "top_over_the_lowest_form_eV": {"r²SCAN": 3.02}}, {"hop": 2, "between_forms": ["B", "B"], "atoms_that_move_A": [["Ti", 2.82]], "Ti_at_the_top": {"neighbours_A": {"N": [1.86, 1.87, 2.09, 2.09]}, "next_atom_beyond_those_A": 2.42, "Voronoi_volume_A3": 10.7, "Bader_charge_e": 1.86}, "top_over_its_two_ends_eV": {"r²SCAN": [3.35, 3.35]}, "top_over_the_lowest_form_eV": {"r²SCAN": 3.64}}], "lowest_route_in_any_direction": {"hops_in_a_repeat": 4, "repeat_A": 3.0, "highest_hop": 2, "migration_barrier_eV": {"r²SCAN": 3.64, "PBEsol": 3.73, "RPBE": 3.28}}}], "at_the_boundary": [{"defect": "Ru in place of Ti, with one Ti vacancy", "searched": {"PET-MAD": {"starts": 46, "forms": 26, "paths": 1032}, "r²SCAN": {"forms": 20, "paths": 6, "further_tops_looked_at": 19}}, "forms": [{"form": "A", "Ru": {"height_A": 0.02, "neighbours_A": {"N": [2.09, 2.09, 2.09, 2.1]}, "next_atom_beyond_those_A": 2.63, "Voronoi_volume_A3": 11.0, "from_the_nearest_Ti_site_A": 0.48, "Bader_charge_e": 0.49}, "emptiest_Ti_site_before_it_was_emptied": {"height_A": 2.48, "neighbours_A": {"N": [2.1, 2.1, 2.1, 2.12, 2.12, 2.12]}, "next_atom_beyond_those_A": 2.99, "Voronoi_volume_A3": 9.3}, "nearest_atom_to_that_site_now_A": 2.04, "Ru_to_that_A": 4.1, "over_the_lowest_form_eV": {"r²SCAN": 0.0}}, {"form": "B", "Ru": {"height_A": 0.0, "neighbours_A": {"N": [2.09, 2.09, 2.09, 2.09]}, "next_atom_beyond_those_A": 2.61, "Voronoi_volume_A3": 11.1, "from_the_nearest_Ti_site_A": 0.47, "Bader_charge_e": 0.59}, "emptiest_Ti_site_before_it_was_emptied": {"height_A": 2.48, "neighbours_A": {"N": [2.1, 2.1, 2.1, 2.12, 2.12, 2.12]}, "next_atom_beyond_those_A": 2.99, "Voronoi_volume_A3": 9.3}, "nearest_atom_to_that_site_now_A": 2.17, "Ru_to_that_A": 2.78, "over_the_lowest_form_eV": {"r²SCAN": 0.02}}, {"form": "C", "Ru": {"height_A": 0.12, "neighbours_A": {"N": [2.07, 2.07, 2.13, 2.14]}, "next_atom_beyond_those_A": 2.44, "Voronoi_volume_A3": 10.8, "from_the_nearest_Ti_site_A": 0.48, "Bader_charge_e": 0.53}, "emptiest_Ti_site_before_it_was_emptied": {"height_A": 2.48, "neighbours_A": {"N": [2.1, 2.1, 2.1, 2.12, 2.12, 2.12]}, "next_atom_beyond_those_A": 2.99, "Voronoi_volume_A3": 9.3}, "nearest_atom_to_that_site_now_A": 2.14, "Ru_to_that_A": 4.58, "over_the_lowest_form_eV": {"r²SCAN": 0.04}}, {"form": "D", "Ru": {"height_A": 0.0, "neighbours_A": {"N": [2.08, 2.08, 2.08, 2.09]}, "next_atom_beyond_those_A": 2.61, "Voronoi_volume_A3": 11.1, "from_the_nearest_Ti_site_A": 0.56, "Bader_charge_e": 0.51}, "emptiest_Ti_site_before_it_was_emptied": {"height_A": 0.0, "neighbours_A": {"N": [2.16, 2.16, 2.16, 2.16, 2.16, 2.16]}, "next_atom_beyond_those_A": 2.99, "Voronoi_volume_A3": 10.3}, "nearest_atom_to_that_site_now_A": 2.24, "Ru_to_that_A": 4.93, "over_the_lowest_form_eV": {"r²SCAN": 0.27}}, {"form": "E", "Ru": {"height_A": 0.0, "neighbours_A": {"N": [2.08, 2.08, 2.1, 2.1]}, "next_atom_beyond_those_A": 2.59, "Voronoi_volume_A3": 11.3, "from_the_nearest_Ti_site_A": 0.55, "Bader_charge_e": 0.62}, "emptiest_Ti_site_before_it_was_emptied": {"height_A": 0.0, "neighbours_A": {"N": [2.16, 2.16, 2.16, 2.16, 2.16, 2.16]}, "next_atom_beyond_those_A": 2.99, "Voronoi_volume_A3": 10.3}, "nearest_atom_to_that_site_now_A": 2.23, "Ru_to_that_A": 2.52, "over_the_lowest_form_eV": {"r²SCAN": 0.38}}, {"form": "F", "Ru": {"height_A": 0.0, "neighbours_A": {"N": [2.09, 2.09, 2.11, 2.11]}, "next_atom_beyond_those_A": 2.54, "Voronoi_volume_A3": 11.2, "from_the_nearest_Ti_site_A": 0.56, "Bader_charge_e": 0.5}, "emptiest_Ti_site_before_it_was_emptied": {"height_A": 0.0, "neighbours_A": {"N": [2.16, 2.16, 2.16, 2.16, 2.16, 2.16]}, "next_atom_beyond_those_A": 2.99, "Voronoi_volume_A3": 10.3}, "nearest_atom_to_that_site_now_A": 1.66, "Ru_to_that_A": 3.04, "host_atoms_well_off_their_sites": 1, "over_the_lowest_form_eV": {"r²SCAN": 2.86}}], "main_hops": [{"hop": 1, "between_forms": ["E", "E"], "atoms_that_move_A": [["Ru", 2.02]], "Ru_at_the_top": {"height_A": 0.1, "neighbours_A": {"N": [1.97, 1.99]}, "next_atom_beyond_those_A": 2.24, "Voronoi_volume_A3": 11.1, "Bader_charge_e": 0.91, "moment_muB": 1.37}, "top_over_its_two_ends_eV": {"r²SCAN": [2.42, 2.42]}, "top_over_the_lowest_form_eV": {"r²SCAN": 2.8}}, {"hop": 2, "between_forms": ["F", "D"], "atoms_that_move_A": [["Ti", 1.64]], "Ti_at_the_top": {"height_A": 0.0, "neighbours_A": {"N": [1.93, 1.93, 2.16, 2.16]}, "next_atom_beyond_those_A": 2.48, "Voronoi_volume_A3": 10.9, "Bader_charge_e": 1.8}, "top_over_its_two_ends_eV": {"r²SCAN": [0.16, 2.76]}, "top_over_the_lowest_form_eV": {"r²SCAN": 3.03}}], "lowest_route_along_[1-10]": {"hops_in_a_repeat": 12, "repeat_A": {"[1-10]": 1.5, "[11-2]": 2.59}, "highest_hop": 2, "migration_barrier_eV": {"r²SCAN": 3.03, "PBEsol": 3.21, "RPBE": 2.81}}, "lowest_route_along_[11-2]": {"hops_in_a_repeat": 12, "repeat_A": {"[1-10]": 1.5, "[11-2]": 2.59}, "highest_hop": 2, "migration_barrier_eV": {"r²SCAN": 3.03, "PBEsol": 3.21, "RPBE": 2.81}}}], "result": {"in the perfect crystal": {"migration_barrier_eV": {"r²SCAN": 3.64, "PBEsol": 3.73, "RPBE": 3.28}}, "along [1-10]": {"migration_barrier_eV": {"r²SCAN": 3.03, "PBEsol": 3.21, "RPBE": 2.81}}, "along [11-2]": {"migration_barrier_eV": {"r²SCAN": 3.03, "PBEsol": 3.21, "RPBE": 2.81}}, "segregation_energy_eV_negative_if_bound": {"r²SCAN": 0.22, "PBEsol": 0.23, "RPBE": 0.08}, "easiest_top_over_the_lowest_state_in_the_perfect_crystal_eV": {"r²SCAN": 3.24, "PBEsol": 3.44, "RPBE": 2.9}, "easiest_direction_less_the_perfect_crystal_eV": {"r²SCAN": -0.61, "PBEsol": -0.51, "RPBE": -0.46}, "agreement": "The methods agree on the sign. In r²SCAN, PBEsol and RPBE the migration barrier is lower along the boundary. They span 0.15 eV, or 25% of the largest.", "with_the_segregation_energy_counted": {"about": "That difference plus the segregation energy is the change in the activation energy of the flux that this defect carries, while it's dilute and in equilibrium with the perfect crystal. A strongly bound one soon fills its sites, and then gains less. Another defect may carry more.", "easiest_direction_less_the_perfect_crystal_eV": {"r²SCAN": -0.39, "PBEsol": -0.29, "RPBE": -0.38}, "agreement": "The methods agree on the sign. In r²SCAN, PBEsol and RPBE that flux has a lower activation energy along the boundary. They span 0.10 eV, or 26% of the largest."}, "log10_rates": {"about": "The common logarithm of (kT/h) exp(−E/kT), per second, with that migration barrier as E. The prefactor is assumed, and entropies and correlation are left out, so it may be off by a few powers of ten. It's for a defect that is already there.", "at_100_C": {"easiest direction": {"r²SCAN": -28.0, "PBEsol": -30.5, "RPBE": -25.1, "spread": 5.4}, "perfect crystal": {"r²SCAN": -36.3, "PBEsol": -37.5, "RPBE": -31.4, "spread": 6.1}}, "at_400_C": {"easiest direction": {"r²SCAN": -9.5, "PBEsol": -10.9, "RPBE": -7.9, "spread": 3.0}, "perfect crystal": {"r²SCAN": -14.1, "PBEsol": -14.8, "RPBE": -11.4, "spread": 3.4}}}}, "structures": {"of": "Ru in place of Ti, with one Ti vacancy, at the boundary, relaxed in r²SCAN", "cell_A": [[8.9778, 0.0, 0.0], [4.4889, 7.775, 0.0], [0.0, 0.0, 24.6156]], "boundary_at_z_A": 12.31, "symbols": "N N N N N N N N N N N N N N N N N N Ti Ti Ti Ti Ti Ti Ti Ti Ti N N N N N N N N N N N N N N N N N N N N N N N N N N N N N N N N N N N N N N N N N N N N N N N N N N N N N N N N N N N N N N N N N N N N N N N N Ti Ti Ti Ti Ti Ti Ti Ti Ti Ti Ti Ti Ti Ti Ti Ti Ti Ti Ti Ti Ti Ti Ti Ti Ti Ti Ti Ti Ti Ti Ti Ti Ti Ti Ti Ti Ti Ti Ti Ti Ti Ti Ti Ti Ti Ti Ti Ti Ti Ti Ti Ti Ti Ti Ti Ti Ti Ti Ti Ti Ti Ti Ti Ti Ti Ti Ti Ti Ti Ti Ti Ti Ti Ti Ti Ti Ti Ti Ti Ru", "lowest_form_A": [[0.75, 0.43, 1.29], [0.75, 0.43, 23.32], [2.24, 3.02, 1.29], [2.24, 3.02, 23.32], [3.74, 5.62, 1.29], [3.74, 5.62, 23.32], [3.74, 0.43, 1.29], [3.74, 0.43, 23.32], [5.24, 3.02, 1.29], [5.24, 3.02, 23.32], [6.73, 5.62, 1.29], [6.73, 5.62, 23.32], [6.73, 0.43, 1.29], [6.73, 0.43, 23.32], [8.23, 3.02, 1.29], [8.23, 3.02, 23.32], [9.73, 5.62, 1.29], [9.73, 5.62, 23.32], [3.74, 2.16, 0.0], [5.24, 4.75, 0.0], [6.73, 7.34, 0.0], [6.73, 2.16, 0.0], [8.23, 4.75, 0.0], [9.73, 7.34, 0.0], [9.73, 2.16, 0.0], [11.22, 4.75, 0.0], [12.72, 7.34, 0.0], [3.74, 2.15, 3.7], [2.24, 1.29, 6.16], [0.75, 0.42, 8.63], [3.73, 2.14, 11.01], [3.72, 2.14, 13.58], [0.75, 0.42, 15.98], [2.24, 1.29, 18.45], [3.74, 2.16, 20.91], [5.24, 4.76, 3.7], [3.74, 3.89, 6.13], [2.25, 3.03, 8.59], [5.24, 4.72, 11.0], [5.24, 4.72, 13.6], [2.24, 3.02, 16.01], [3.74, 3.88, 18.45], [5.24, 4.75, 20.91], [6.74, 7.34, 3.71], [5.24, 6.49, 6.16], [3.74, 5.61, 8.6], [6.79, 7.33, 11.0], [6.82, 7.32, 13.62], [3.75, 5.61, 16.0], [5.24, 6.48, 18.45], [6.74, 7.34, 20.91], [6.74, 2.16, 3.7], [5.24, 1.29, 6.16], [3.74, 0.5, 8.56], [6.75, 2.15, 11.01], [6.75, 2.14, 13.59], [3.74, 0.44, 16.0], [5.24, 1.3, 18.46], [6.74, 2.16, 20.91], [8.23, 4.75, 3.71], [6.74, 3.89, 6.16], [5.24, 3.02, 8.6], [8.23, 4.69, 11.04], [8.23, 4.74, 13.6], [5.24, 3.02, 16.0], [6.73, 3.89, 18.45], [8.23, 4.75, 20.91], [9.72, 7.34, 3.71], [8.23, 6.48, 6.16], [6.67, 5.58, 8.56], [9.78, 7.37, 11.04], [9.73, 7.34, 13.6], [6.72, 5.61, 16.0], [8.22, 6.48, 18.46], [9.73, 7.34, 20.91], [9.72, 2.16, 3.7], [8.23, 1.3, 6.17], [6.74, 0.43, 8.61], [9.74, 2.27, 10.95], [9.74, 2.27, 13.64], [6.74, 0.44, 16.01], [8.23, 1.29, 18.45], [9.73, 2.16, 20.91], [11.22, 4.75, 3.7], [9.72, 3.89, 6.16], [8.23, 3.03, 8.61], [11.22, 4.76, 11.0], [11.22, 4.75, 13.6], [8.23, 3.02, 16.01], [9.72, 3.88, 18.46], [11.22, 4.75, 20.91], [12.72, 7.35, 3.7], [11.22, 6.49, 6.16], [9.78, 5.6, 8.54], [12.65, 7.31, 10.98], [12.62, 7.31, 13.64], [9.72, 5.63, 16.03], [11.22, 6.48, 18.46], [12.72, 7.34, 20.91], [2.24, 1.29, 2.48], [0.75, 0.43, 4.95], [3.74, 2.19, 7.32], [2.27, 1.22, 9.86], [2.22, 1.3, 14.74], [3.75, 2.15, 17.24], [0.75, 0.43, 19.67], [2.25, 1.3, 22.13], [3.74, 3.89, 2.47], [2.26, 3.03, 4.94], [5.21, 4.73, 7.33], [3.74, 3.88, 9.79], [2.21, 3.02, 12.29], [3.74, 3.87, 14.79], [5.24, 4.74, 17.24], [2.25, 3.02, 19.66], [3.74, 3.89, 22.13], [5.24, 6.48, 2.49], [3.74, 5.6, 4.94], [6.77, 7.32, 7.44], [5.32, 6.48, 9.87], [3.72, 5.58, 12.29], [5.24, 6.48, 14.72], [6.72, 7.35, 17.23], [3.74, 5.61, 19.67], [5.24, 6.48, 22.13], [5.24, 1.29, 2.48], [3.74, 0.43, 4.96], [6.72, 2.16, 7.37], [5.21, 1.23, 9.81], [3.77, 0.38, 12.24], [5.23, 1.29, 14.78], [6.72, 2.16, 17.25], [3.74, 0.43, 19.66], [5.24, 1.29, 22.13], [6.74, 3.89, 2.48], [5.22, 3.03, 4.93], [8.23, 4.8, 7.43], [6.78, 3.94, 9.83], [5.24, 3.0, 12.29], [6.73, 3.87, 14.77], [8.24, 4.75, 17.25], [5.24, 3.02, 19.68], [6.73, 3.89, 22.13], [8.23, 6.48, 2.48], [6.74, 5.62, 4.95], [9.68, 7.32, 7.42], [6.78, 5.6, 12.25], [8.24, 6.46, 14.8], [9.73, 7.34, 17.25], [6.73, 5.61, 19.66], [8.23, 6.48, 22.13], [8.23, 1.3, 2.47], [6.74, 0.43, 4.95], [9.73, 2.16, 7.38], [8.27, 1.3, 9.89], [6.74, 0.42, 12.32], [8.26, 1.29, 14.76], [9.73, 2.15, 17.23], [6.74, 0.43, 19.66], [8.23, 1.3, 22.13], [9.72, 3.89, 2.48], [8.23, 3.02, 4.95], [11.25, 4.74, 7.31], [9.67, 3.99, 9.82], [8.27, 3.0, 12.32], [9.73, 3.92, 14.8], [11.21, 4.75, 17.25], [8.23, 3.02, 19.66], [9.73, 3.89, 22.13], [11.22, 6.48, 2.48], [9.72, 5.62, 4.94], [12.72, 7.34, 7.38], [11.13, 6.48, 9.81], [9.71, 5.61, 12.26], [11.2, 6.46, 14.8], [12.73, 7.34, 17.24], [9.73, 5.62, 19.68], [11.22, 6.48, 22.13], [0.74, -0.04, 12.33]], "top_of_the_easiest_route_A": [[0.75, 0.43, 1.29], [0.75, 0.43, 23.32], [2.24, 3.02, 1.29], [2.24, 3.02, 23.32], [3.74, 5.62, 1.29], [3.74, 5.62, 23.32], [3.74, 0.43, 1.29], [3.74, 0.43, 23.32], [5.24, 3.02, 1.29], [5.24, 3.02, 23.32], [6.73, 5.62, 1.29], [6.73, 5.62, 23.32], [6.73, 0.43, 1.29], [6.73, 0.43, 23.32], [8.23, 3.02, 1.29], [8.23, 3.02, 23.32], [9.73, 5.62, 1.29], [9.73, 5.62, 23.32], [3.74, 2.16, 0.0], [5.24, 4.75, 0.0], [6.73, 7.34, 0.0], [6.73, 2.16, 0.0], [8.23, 4.75, 0.0], [9.73, 7.34, 0.0], [9.73, 2.16, 0.0], [11.22, 4.75, 0.0], [12.72, 7.34, 0.0], [3.74, 2.16, 3.7], [2.24, 1.29, 6.15], [0.75, 0.44, 8.64], [3.77, 2.12, 10.98], [3.77, 2.12, 13.64], [0.75, 0.44, 15.98], [2.24, 1.29, 18.46], [3.74, 2.16, 20.92], [5.24, 4.76, 3.7], [3.74, 3.89, 6.14], [2.25, 3.01, 8.59], [5.22, 4.75, 11.03], [5.22, 4.75, 13.59], [2.25, 3.01, 16.03], [3.74, 3.89, 18.47], [5.24, 4.76, 20.92], [6.73, 7.34, 3.7], [5.24, 6.48, 6.16], [3.75, 5.62, 8.6], [6.84, 7.28, 11.0], [6.84, 7.28, 13.62], [3.75, 5.62, 16.02], [5.24, 6.48, 18.46], [6.73, 7.34, 20.92], [6.74, 2.16, 3.7], [5.24, 1.29, 6.15], [3.73, 0.43, 8.6], [6.66, 2.15, 10.98], [6.66, 2.15, 13.63], [3.73, 0.43, 16.02], [5.24, 1.29, 18.47], [6.73, 2.16, 20.92], [8.23, 4.75, 3.7], [6.74, 3.89, 6.14], [5.23, 3.03, 8.56], [8.23, 4.69, 11.0], [8.23, 4.69, 13.62], [5.23, 3.03, 16.05], [6.74, 3.89, 18.47], [8.23, 4.75, 20.92], [9.72, 7.34, 3.7], [8.22, 6.48, 6.14], [6.73, 5.62, 8.6], [9.73, 7.4, 10.96], [9.72, 7.4, 13.65], [6.73, 5.62, 16.01], [8.22, 6.48, 18.47], [9.72, 7.34, 20.92], [9.72, 2.16, 3.7], [8.23, 1.29, 6.15], [6.74, 0.44, 8.58], [9.7, 2.28, 10.99], [9.7, 2.28, 13.63], [6.74, 0.44, 16.04], [8.23, 1.29, 18.47], [9.72, 2.16, 20.92], [11.22, 4.75, 3.7], [9.73, 3.88, 6.15], [8.21, 3.01, 8.58], [11.29, 4.78, 10.9], [11.29, 4.78, 13.71], [8.21, 3.01, 16.03], [9.72, 3.88, 18.47], [11.22, 4.75, 20.92], [12.72, 7.34, 3.7], [11.23, 6.48, 6.14], [9.73, 5.63, 8.56], [12.64, 7.27, 11.0], [12.64, 7.27, 13.61], [9.73, 5.63, 16.05], [11.23, 6.48, 18.47], [12.72, 7.34, 20.92], [2.24, 1.3, 2.48], [0.75, 0.43, 4.93], [3.73, 2.17, 7.36], [2.24, 1.29, 9.93], [2.24, 1.29, 14.69], [3.73, 2.17, 17.26], [0.75, 0.43, 19.68], [2.24, 1.3, 22.13], [3.74, 3.89, 2.48], [2.25, 3.02, 4.94], [5.24, 4.74, 7.36], [3.75, 3.86, 9.81], [3.75, 3.85, 14.8], [5.23, 4.74, 17.26], [2.25, 3.02, 19.68], [3.74, 3.89, 22.14], [5.24, 6.48, 2.48], [3.74, 5.62, 4.94], [6.73, 7.35, 7.39], [5.26, 6.5, 9.85], [3.69, 5.58, 12.31], [5.26, 6.5, 14.76], [6.73, 7.35, 17.22], [3.74, 5.62, 19.67], [5.24, 6.48, 22.14], [5.24, 1.3, 2.48], [3.74, 0.44, 4.94], [6.73, 2.17, 7.35], [5.24, 1.31, 9.76], [3.78, 0.43, 12.31], [5.24, 1.31, 14.86], [6.73, 2.17, 17.26], [3.74, 0.44, 19.68], [5.24, 1.3, 22.13], [6.74, 3.89, 2.48], [5.24, 3.02, 4.92], [8.23, 4.76, 7.36], [6.72, 3.89, 9.81], [5.16, 2.99, 12.31], [6.72, 3.89, 14.81], [8.23, 4.76, 17.26], [5.24, 3.02, 19.69], [6.74, 3.89, 22.13], [8.23, 6.48, 2.48], [6.73, 5.62, 4.94], [9.72, 7.32, 7.36], [8.29, 6.44, 9.88], [6.77, 5.6, 12.31], [8.28, 6.44, 14.74], [9.72, 7.32, 17.26], [6.73, 5.62, 19.68], [8.23, 6.48, 22.14], [8.23, 1.3, 2.48], [6.74, 0.43, 4.93], [9.73, 2.14, 7.37], [8.24, 1.29, 9.87], [6.62, 0.4, 12.31], [8.24, 1.29, 14.74], [9.73, 2.14, 17.24], [6.74, 0.43, 19.68], [8.23, 1.3, 22.14], [9.72, 3.89, 2.48], [8.23, 3.02, 4.94], [11.23, 4.76, 7.34], [9.71, 3.91, 9.7], [8.02, 2.98, 12.31], [9.71, 3.91, 14.91], [11.22, 4.76, 17.27], [8.23, 3.02, 19.68], [9.72, 3.89, 22.14], [11.22, 6.48, 2.48], [9.72, 5.62, 4.93], [12.72, 7.35, 7.37], [11.17, 6.49, 9.82], [10.33, 3.87, 12.31], [11.17, 6.49, 14.8], [12.72, 7.35, 17.24], [9.73, 5.62, 19.69], [11.22, 6.48, 22.14], [0.25, 0.7, 12.31]]}, "run_times": ["search for forms and paths on the learned potential PET-MAD (179 atoms): 1,308 s on 16 vCPUs (Intel Xeon).", "force constants on the learned potential PET-MAD, from which DFT's optimiser starts, 11 runs (179 atoms): 49 to 269 s each on 8 vCPUs (AMD EPYC, Intel Xeon).", "r²SCAN relaxations of forms, paths and saddles in the DFT code, 15 runs (179 atoms): 12 to 171 s each on one H100.", "search for forms and paths on the learned potential PET-MAD, 15 runs (127 to 179 atoms): 4 to 2,547 s each on 8 vCPUs (AMD EPYC, Intel Xeon).", "r²SCAN single point, with a search for lower electronic states, in the DFT code, 12 runs (127 to 179 atoms): 31 to 78 s each on one H100.", "PBEsol stresses of the perfect crystal, for its lattice, in the DFT code (2 atoms): 5 s on 16 vCPUs (AMD EPYC).", "PBEsol single point, with a search for lower electronic states, in the DFT code, 5 runs (127 to 179 atoms): 22 to 42 s each on one H100.", "RPBE stresses of the perfect crystal, for its lattice, in the DFT code (2 atoms): 5 s on 16 vCPUs (AMD EPYC).", "RPBE single point, with a search for lower electronic states, in the DFT code, 5 runs (127 to 179 atoms): 20 to 32 s each on one H100.", "r²SCAN single point, with a search for lower electronic states, in the DFT code, 2 runs (128 to 180 atoms): 316 to 654 s each on 16 vCPUs (AMD EPYC).", "PBEsol single point, with a search for lower electronic states, in the DFT code, 2 runs (128 to 180 atoms): 151 to 348 s each on 16 vCPUs (AMD EPYC).", "RPBE single point, with a search for lower electronic states, in the DFT code, 2 runs (128 to 180 atoms): 141 to 411 s each on 16 vCPUs (AMD EPYC).", "r²SCAN relaxations of forms, paths and saddles in the DFT code, 5 runs (127 atoms): 479 to 1,106 s each on 8 vCPUs (AMD EPYC 9755)."]}